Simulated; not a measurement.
{"formula": "UH12C8O6", "space_group": "P-1", "property": "relaxed structure and formation energy", "method": {"name": "r²SCAN+rVV10", "program": "dft", "known_error": "On molecular and organic crystals with hydrogen in our tests, none with a Hubbard U, it put 14 formation energies 0.1 eV per atom below their measured enthalpies, and made volumes 5% too small, on average."}, "notes": ["The values with spin–orbit coupling rest on a further run, with no atom moved. All the others leave it out. With Pa to Cm we haven't tested the coupling's effect on the formation energy against measurement, and it can differ much between functionals and between programs.", "The hull is built from a list of measured and predicted phases of these elements, in the same method. Most of those were relaxed by a learned potential and then loosely by DFT, which in a few left the potential's cell as it was.", "In our tests the cohesive energies of Th to Cm missed by up to 1 eV per atom.", "The formation energy leaves out zero-point energy, which matters with so much hydrogen.", "An organic compound can lie far above the hull and still keep, since its bonds change only over high barriers.", "A label such as H1 counts that element's sites, in the structure's order.", "Our list of phases has no other structure of this formula, so none was compared.", "Uranium has no stable isotope, so this crystal is radioactive.", "The gap in r²SCAN+rVV10 is typically 20 to 30% too narrow, by our tests.", "With spin–orbit coupling a gap in r²SCAN+rVV10 is usually too narrow, so it needn't be nearer the real one than the gap without."], "structure": {"cell": {"a": 4.365, "b": 5.372, "c": 10.487, "alpha": 80.05, "beta": 80.95, "gamma": 85.37}, "sites": [["U", "1a", 0, 0, 0], ["H", "2i", 0.1954, 0.7815, 0.6845], ["H", "2i", 0.2144, 0.5681, 0.3398], ["H", "2i", 0.213, 0.1805, 0.5163], ["H", "2i", 0.2975, 0.5913, 0.5626], ["H", "2i", 0.3056, -0.0017, 0.3908], ["H", "2i", 0.3145, 0.3812, 0.2198], ["C", "2i", 0.3932, 0.6966, 0.6264], ["C", "2i", 0.4092, 0.096, 0.456], ["C", "2i", 0.416, 0.4822, 0.2838], ["C", "2i", 0.4157, 0.3063, 0.8027], ["O", "2i", 0.0502, 0.738, 0.9161], ["O", "2i", 0.149, 0.2553, 0.7877], ["O", "2i", 0.4654, 0.8295, 0.1016]], "relaxed_in": "r²SCAN+rVV10", "before_relaxation": {"source": "a measured one from the Crystallography Open Database", "space_group": "P-1", "cell": {"a": 4.414, "b": 5.548, "c": 10.718, "alpha": 77.47, "beta": 81.86, "gamma": 85.99}, "sites": [["U", "1a", 0, 0, 0], ["H", "2i", 0.2306, 0.7705, 0.6795], ["H", "2i", 0.2457, 0.5514, 0.3351], ["H", "2i", 0.2469, 0.1683, 0.5092], ["H", "2i", 0.3091, 0.6109, 0.574], ["H", "2i", 0.3142, 0.0136, 0.4016], ["H", "2i", 0.3221, 0.3914, 0.2303], ["C", "2i", 0.3973, 0.6988, 0.6283], ["C", "2i", 0.4092, 0.0956, 0.4564], ["C", "2i", 0.4122, 0.4823, 0.2826], ["C", "2i", 0.416, 0.3088, 0.8054], ["O", "2i", 0.0404, 0.753, 0.9192], ["O", "2i", 0.1492, 0.2699, 0.7928], ["O", "2i", 0.4633, 0.8316, 0.1016]]}}, "values": {"formation_energy_eV_per_atom": -0.827, "energy_above_hull_meV_per_atom": 107, "cohesive_energy_eV_per_atom": 5.01, "band_gap_eV": 2.72, "gap_is_direct": true, "least_direct_gap_eV": 2.72, "density_g_per_cm3": 3.07, "volume_Å3_per_atom": 8.85, "magnetic_order": "none", "formation_energy_with_spin_orbit_eV_per_atom": -0.829, "band_gap_with_spin_orbit_eV": 2.41, "least_direct_gap_with_spin_orbit_eV": 2.41, "dimensions_of_bonding": 2, "is_polar": false, "nearest_neighbours_Å": {"H–C": 1.09, "C–O": 1.26, "U–O": 1.77}, "neighbours": {"U": "8 O (2 at 1.77 and 6 at 2.43 to 2.58 Å, the nearest two 180° apart) [distorted UO₈ hexagonal bipyramid]", "H1, H2, H3, H4, H5 and H6": "1 C at 1.09 to 1.10 Å", "C1, C2 and C3": "2 H at 1.09 to 1.10 Å (104 to 107° apart) and 2 C at 1.49 to 1.52 Å (C–C–C 111 to 116°)", "C4": "2 O at 1.26 and 1.29 Å (117° apart) and 1 C at 1.49 Å", "O1": "1 U at 1.77 Å", "O2": "1 C at 1.26 Å and 1 U at 2.43 Å", "O3": "1 C at 1.29 Å and 2 U at 2.48 and 2.58 Å"}, "lowest_mixture_of_other_formulas": [{"formula": "H2O", "space_group": "R-3", "share_of_atoms": 0.444, "formation_energy_eV_per_atom": -1.067, "structure_is_from": "the Materials Project"}, {"formula": "C", "share_of_atoms": 0.259}, {"formula": "CH4", "space_group": "I-43m", "share_of_atoms": 0.185, "formation_energy_eV_per_atom": -0.258, "structure_is_from": "the Materials Project"}, {"formula": "UO2", "space_group": "Cmce", "share_of_atoms": 0.111, "formation_energy_eV_per_atom": -3.712, "structure_is_from": "our own calculations"}], "energy_above_that_mixture_meV_per_atom": 107}, "measured": ["Measured at 298 K: a = 4.414 Å, b = 5.548 Å, c = 10.718 Å, α = 77.47°, β = 81.86° and γ = 85.99° (Borkowski and Cahill, Crystal Growth & Design, 2006; COD 4508831). The relaxed volume is 5.8% smaller. In the measured cell, the relaxed fractional coordinates put every atom but H within 0.11 Å of its measured place, and every H within 0.20 Å. A measured place of H is often rough, above all where it was found with X-rays, which hardly see H and put it too near the atom that it is bonded to.", "Measured: volume 9.39 Å³/atom (298 K, diffraction)."], "notes_on_the_results": {"notes": ["DFT reaches this structure both by itself and after a learned potential has taken the relaxation's first steps. No distortion of lower symmetry was looked for, except any that an order of spins or orbitals brings, so the crystal may be unstable against one.", "Its volume ends 6% smaller than in the measured structure from which it began. The calculation leaves out thermal and zero-point expansion.", "Through its 8 O, U shares edges with 2 U. That count leaves out C.", "The strongest bonds, judged by their lengths, form layers, and the shortest contact between those is H–H at 2.29 Å. Between atoms other than H it is O–O at 2.87 Å.", "The formation energy is relative to α-U, H₂ molecules, graphite and O₂ molecules.", "No moments survive from a start with parallel spins.", "The band gap is direct, at the zone-boundary point k = (0, 0, 0.5). The conduction bands are as low at Γ, to within 0.01 eV. Here k is in the reciprocal axes of the conventional cell."]}, "run_times": {"relaxation_and_ground_state": ["The learned potential PET-OMat, first guess at the structure, which DFT may not use (27 atoms): 19 s on 4 vCPUs (AMD EPYC).", "r²SCAN+rVV10 single point, 3 runs (27 atoms): from 8 s (32 k-points) to 26 s (36 k-points, spin-polarised) on 16 vCPUs (AMD EPYC), summing to 54 s.", "r²SCAN+rVV10 relaxation, unconverged (27 atoms, 36 k-points, 30 steps): 5.3 min on 16 vCPUs (AMD EPYC).", "r²SCAN+rVV10 relaxation, 4 runs (27 atoms): from 32 s (32 k-points, 6 steps) to 70 s (48 k-points, 9 steps) on 16 vCPUs (AMD EPYC), summing to 3.2 min.", "r²SCAN+rVV10 single point with band energies, 2 runs (27 atoms, 48 k-points): 12 s (bands at 37 k-points) and 19 s (bands at 147 k-points) on 16 vCPUs (AMD EPYC).", "r²SCAN+rVV10+SOC single point with band energies, 2 runs (27 atoms, 32 k-points): 38 s (bands at 11 k-points) and 7.9 min (with a search for the band edges over many further k-points) on 16 vCPUs (AMD EPYC).", "Together these used 4.9 vCPU-hours."]}}